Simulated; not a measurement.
{"formula": "CuFeAlO4", "space_group": "C222_1", "property": "Bader charges", "method": {"name": "r²SCAN+U (U = 3 eV on Cu and 2.5 eV on Fe), with Bader's analysis of the density", "program": "our DFT code", "known_error": "In our tests on over 100 crystals, our DFT code's and VASP's mean charges of an element differed by 0.01 e in the median, and by about 0.3 e at most, in perchlorates, where our DFT code's match a calculation with all the electrons."}, "notes": ["Sites are numbered by element in the order of the structure's list, and are given only where an element's atoms differ by 0.05 e or more.", "A Bader charge is not an oxidation state: in a salt it's usually smaller, and in an alloy it also counts how the atoms share the space.", "Our own script averages the atoms' charges, and gives any maximum of the density on a bond between two like atoms of a non-metal or metalloid to those atoms.", "The remaining notes are on the crystal's structure and ground state.", "In our tests on ten oxides and oxychlorides of divalent Cu, the gap in r²SCAN with a U missed measured ones by 0.4 eV on average, and was from 1.0 too narrow to 0.4 too wide.", "r²SCAN+U can choose the wrong magnetic order, or give one to a crystal that really has none.", "Where Cu is beyond divalent, the gap and the moments can be false: r²SCAN with a U gave both to LaCuO₃, whose films are paramagnetic metals (Wang et al., arXiv:2504.07369, 2025).", "With a U, an order of the d orbitals can distort a crystal far more than it really does."], "structure": {"cell": {"a": 8.047, "b": 8.602, "c": 8.139}, "sites": [["Cu", "8c", 0.122, 0.1212, 0.123], ["Fe", "8c", 0.1307, 0.3692, 0.3736], ["Al", "4a", 0.7535, 0, 0], ["Al", "4b", 0, 0.736, 0.25], ["O", "8c", 0.1203, 0.1287, 0.3759], ["O", "8c", 0.1211, 0.3893, 0.1311], ["O", "8c", 0.1265, 0.1445, 0.8761], ["O", "8c", 0.1321, 0.3834, 0.6209]], "relaxed_in": "r²SCAN+U (U = 3 eV on Cu and 2.5 eV on Fe)", "starting_structure": "a calculated one from the Open Quantum Materials Database"}, "values": {"mean_charges_e": {"Cu": 1.23, "Fe": 1.94, "Al": 2.56, "O": -1.43}, "charges_of_unlike_sites_e": {"O1": -1.41, "O2": -1.46, "O3": -1.43, "O4": -1.43}, "mean_basin_volumes_Å3": {"Cu": 8.6, "Fe": 7.3, "Al": 3.7, "O": 12.7}}, "ground_state": {"method": "r²SCAN+U", "program": "our DFT code", "energy_above_hull_meV_per_atom": 81, "magnetic_order": "antiferromagnetic"}, "notes_on_the_results": {"notes": ["The remaining notes are on the crystal's structure and ground state.", "The crystal's relaxation began in space group P4_122 with 28 atoms in the primitive cell, and didn't keep that symmetry."]}, "run_times": {"this_property": ["Our DFT code, r²SCAN+U single point with Bader charges (56 atoms, 96 k-points, spin-polarised): 8.6 min on 16 vCPUs (Intel Xeon)."]}}